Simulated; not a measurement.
{"formula": "La2AuInSe5", "space_group": "Cmc2_1", "property": "band gap", "method": {"name": "HSE06, without phonons or spin–orbit coupling, but for the values that name the coupling", "program": "dft", "known_error": "In our tests on 150 semiconductors to which it gave 1 to 4 eV, HSE06 missed the measured gap by 0.3 eV on average, and was up to about 1 eV too narrow in ionic ones."}, "notes": ["The change that spin–orbit coupling makes to the gap is from HSE06 made self-consistent with it.", "In our tests on 16 gaps under 4 eV, HSE06 with the coupling was 0.2 eV narrower than measured on average, and it can be 1 eV narrower in an ionic crystal."], "structure": {"cell": {"a": 4.25, "b": 18.264, "c": 12.067}, "sites": [["La", "4a", 0, 0.1193, 0], ["La", "4a", 0, 0.1191, 0.3812], ["Au", "4a", 0, 0.2515, 0.5942], ["In", "4a", 0, 0.4105, 0.2094], ["Se", "4a", 0, 0.035, 0.614], ["Se", "4a", 0, 0.3034, 0.3505], ["Se", "4a", 0, 0.3116, 0.0287], ["Se", "4a", 0, 0.3705, 0.692], ["Se", "4a", 0, 0.4926, 0.3982]], "relaxed_in": "r²SCAN+rVV10", "starting_structure": "a calculated one from the Alexandria database"}, "values": {"band_gap_eV": 1.53, "gap_type": "direct", "valence_top_at": "Γ", "conduction_bottom_at": "Γ", "least_direct_gap_eV": 1.53, "band_gap_with_spin_orbit_eV": 1.45, "least_direct_gap_with_spin_orbit_eV": 1.45}, "ground_state": {"method": "r²SCAN+rVV10", "program": "dft", "energy_above_hull_meV_per_atom": 73, "band_gap_eV": 1.14, "band_gap_with_spin_orbit_eV": 1.09, "magnetic_order": "none"}, "run_times": {"this_property": ["HSE06 single point with band energies (18 atoms, 60 k-points, bands at 2 k-points): 68 s on 32 vCPUs (AMD EPYC).", "HSE06 single point (18 atoms, 10 k-points): 25 s on 16 vCPUs (AMD EPYC).", "HSE06+SOC single point (18 atoms, 10 k-points): 1.8 min on 32 vCPUs (AMD EPYC).", "Together these used 1.7 vCPU-hours."]}}